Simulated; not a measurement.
{"formula": "Rb3RuH7", "space_group": "Fmm2", "property": "band gap", "method": {"name": "HSE06, without phonons or spin–orbit coupling, but for the values that name the coupling", "program": "dft", "known_error": "In our tests on 13 compounds of Ru, Rh or Os without moments, to which it gave under 2.3 eV, HSE06's gap was always wider than the measured one, by 0.35 eV on average."}, "notes": ["If this gap lies between the filled and the empty d levels of Ru, excitations within that shell can absorb light far below it.", "Coordinates of k are in the reciprocal axes of the conventional cell."], "values": {"band_gap_eV": 3.98, "gap_type": "indirect", "valence_top_at": "zone-boundary point k = (0, 0, 1)", "conduction_bottom_at": "zone-boundary point k = (0, 1, 0)", "least_direct_gap_eV": 4.01, "least_direct_gap_at": "zone-boundary point k = (0, 1, 0)", "band_gap_with_spin_orbit_eV": 3.95}, "structure": {"cell": {"a": 8.659, "b": 9.222, "c": 8.499}, "sites": [["Rb", "4a", 0, 0, 0], ["Rb", "8b", 0.25, 0.25, 0.2385], ["Ru", "4a", 0, 0, 0.4839], ["H", "4a", 0, 0, 0.6811], ["H", "8c", 0, 0.1873, 0.4841], ["H", "8d", 0.1072, 0, 0.325], ["H", "8d", 0.1848, 0, 0.5373]], "relaxed_in": "r²SCAN", "starting_structure": "a calculated one from the Alexandria database"}, "ground_state": {"method": "r²SCAN", "program": "dft", "energy_above_hull_meV_per_atom": 0, "band_gap_eV": 2.94, "magnetic_order": "none"}, "notes_on_the_results": {"notes": ["The gap with spin–orbit coupling is HSE06's, less the 0.03 eV that the coupling takes from the gap in r²SCAN on this structure."]}, "run_times": {"this_property": ["HSE06 single point with band energies (11 atoms, 4×4×4 k-mesh, bands at 1 k-point): 11 s on 16 vCPUs (AMD EPYC).", "r²SCAN+SOC single point with band energies (11 atoms, 4×4×4 k-mesh, with a search for the band edges over many further k-points): 12 s on 16 vCPUs (AMD EPYC).", "Together these used 6.1 vCPU-minutes.", "Of these, the runs added for a study of the band edges with spin–orbit coupling (methods run: r²SCAN+SOC) used 3.2 vCPU-minutes.", "A calculation may also rest on runs that weren't added for it."]}}